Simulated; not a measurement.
{"formula": "SrMg2N2", "space_group": "P-3m1", "property": "point defect", "of": {"defect": "Mg on Sr's site"}, "method": {"name": "HSE06 supercell at one k-point, with the atoms held where r²SCAN left them after a search in PBEsol, and corrected for its size", "program": "VASP 6.6.1, with our DFT code for the band gap and the permittivities, and pydefect 0.10.1 for the correction", "known_error": "This sort of defect wasn't checked systematically, but donors' levels deeper than 0.1 eV were 0.3 eV from measured ones on average, and anion vacancies' 0.5 eV."}, "notes": ["Charges from +2 to −2 were calculated, in a supercell of 60 atoms whose images lie 9.6 Å apart. There, at one mean-value k-point, away from Γ, VASP relaxed 16 defect structures with PBEsol, and then, with r²SCAN, the best at each charge that the defect held. A relaxation stops, often at its first step in the second functional, once it is predicted to gain under 4 meV more in the first or 8 meV in the second, and that gain is counted. One that runs out of steps may have up to 50 meV left. The size correction (after Kumagai and Oba) uses a static permittivity of 14.4 to 19.1 by axis.", "An electron that might trap itself beside it wasn't sought. Places off the site weren't searched at a charge of 0, and so small an ion may lie lower at one. Only the nearest neighbours are listed, so longer bonds may be left out.", "The remaining notes are on the crystal's structure and ground state.", "The gap in r²SCAN is typically 20 to 30% too narrow, by our tests."], "caution": "Some of these results are doubtful; see the notes after them.", "values": {"host_band_gap_eV": 2.91, "stable_charges": [0], "transition_levels": []}, "structure": {"cell": {"a": 3.612, "c": 6.346}, "sites": [["Sr", "1a", 0, 0, 0], ["Mg", "2d", "1/3", "2/3", 0.3694], ["N", "2d", "1/3", "2/3", 0.7195]], "relaxed_in": "r²SCAN", "starting_structure": "a calculated one from the Materials Project"}, "ground_state": {"method": "r²SCAN", "program": "our DFT code", "energy_above_hull_meV_per_atom": 0, "magnetic_order": "none"}, "notes_on_the_results": {"notes": ["VASP then ran HSE06 on two of the defect's structures and on the perfect cell, with the atoms held. Those are the states that were stable in r²SCAN or might become so, and the hybrid hasn't tested any other charge. The valence-band top is the perfect cell's highest level, moved by r²SCAN's step from its k-point to the true top, and the gap of 2.9 eV is HSE06's by our DFT code.", "The defect is neutral at every Fermi level, with no level found in the gap. No positive state was found to be stable in the gap. No negative state was found to be stable in the gap (though the crossing (0/−1) lies only 0.40 eV inside the conduction band).", "Counting from the valence-band top, the study from r²SCAN's energies, in the same gap, has no level in the gap.", "At a charge of 0, it has 3 N at 2.24 to 2.27 Å and 3 Mg at 2.73 Å, where Sr had 6 N at 2.74 Å and 6 Mg at 3.14 Å (of which 3 Mg are now 3.55 Å away and 3 N are now 3.25 Å away), and lies 0.7 Å off the site.", "HSE06 often makes so wide a gap too narrow, by a few tenths of an eV or, in the widest, by over 2 eV, so levels may lie further from one edge or both than is given, and one just inside the true gap may be missed."]}, "run_times": {"this_property": ["Our DFT code, r²SCAN single point (5 atoms, 196 k-points): 7 s on 4 vCPUs (Intel Xeon).", "Our DFT code, HSE06 single point with band energies (5 atoms, 196 k-points, bands at 3 k-points): 18 s on 16 vCPUs (AMD EPYC).", "Our DFT code, r²SCAN single point with band energies (5 atoms, 288 k-points, bands at 4 k-points): 7 s on 4 vCPUs (Intel Xeon).", "Our DFT code, r²SCAN DFPT Γ-point phonons, permittivity and Born charges with their ground state (5 atoms, 243 k-points, further k-points of its own for the field's response): 26 s on 4 vCPUs (AMD EPYC).", "pydefect, finite-size charge corrections, 22 runs: 2 to 4 s each on 4 vCPUs (AMD EPYC), summing to 57 s.", "Its runs, timed or not, include those on the perfect crystal, and the semilocal search for the defect's structures."]}}